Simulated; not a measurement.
{"formula": "CaAu2ZnAl2", "space_group": "P-3m1", "property": "relaxed structure and formation energy", "method": {"name": "r²SCAN", "program": "our DFT code", "known_error": "On alloys and other crystals with few anions or none in our tests, it missed measured formation enthalpies by 0.05 eV per atom and volumes by 1.5% on average. Its competing phases and elements may have used any of our builds. Put on one zero, their energies agreed within 0.13 meV per atom in nine of ten, but about one magnetic run in fifty ended in another state."}, "notes": ["A learned potential took the relaxation's first steps, and DFT finished it. No distortion of lower symmetry was looked for, except any that an order of spins or orbitals brings, so the crystal may be unstable against one.", "The values with spin–orbit coupling rest on a further run, with no atom moved. All the others leave it out. In our tests on six compounds, our DFT code and VASP differed by 0.01 eV per atom on average in the coupling's effect on the formation energy.", "The hull is built from a list of measured and predicted phases of these elements, in the same method. Most of those were relaxed by a learned potential and then loosely by DFT, which in a few left the potential's cell as it was.", "In our tests the cohesive energies of 22 transition metals missed by 0.4 eV per atom on average, and a compound carries its elements' errors in proportion.", "The states at the Fermi level are averaged over about 0.1 eV.", "The formation energy is relative to fcc Ca, fcc Au, hcp Zn and fcc Al.", "Our list of phases has no other structure of this formula, so none was compared."], "values": {"formation_energy_eV_per_atom": -0.526, "energy_above_hull_meV_per_atom": 68, "cohesive_energy_eV_per_atom": 3.46, "band_gap_eV": 0.0, "states_at_fermi_level_per_eV_per_atom": 0.27, "unenhanced_sommerfeld_coefficient_mJ_per_K2_per_mol_of_atoms": 0.64, "density_g_per_cm3": 7.88, "volume_Å3_per_atom": 19.43, "magnetic_order": "none", "formation_energy_with_spin_orbit_eV_per_atom": -0.549, "band_gap_with_spin_orbit_eV": 0.0, "states_at_fermi_level_with_spin_orbit_per_eV_per_atom": 0.28, "dimensions_of_bonding": 3, "is_polar": false, "nearest_neighbours_Å": {"Au–Al": 2.53, "Zn–Al": 2.83, "Ca–Au": 3.26}, "neighbours": {"Ca": "6 Au at 3.26 Å, 6 Al at 3.38 Å and 2 Zn at 3.53 Å", "Au": "4 Al (3 at 2.53 and 1 at 2.74 Å), 3 Zn at 2.91 Å and 3 Ca at 3.26 Å", "Zn": "6 Al at 2.83 Å, 6 Au at 2.91 Å and 2 Ca at 3.53 Å", "Al": "4 Au (3 at 2.53 and 1 at 2.74 Å), 3 Zn at 2.83 Å and 3 Ca at 3.38 Å"}, "shortest_distances_of_other_pairs_Å": {"Al–Al": 3.6, "Au–Au": 3.85}, "lowest_mixture_of_other_formulas": [{"formula": "Ca4Au9Al13", "space_group": "P-6m2", "share_of_atoms": 0.542, "formation_energy_eV_per_atom": -0.639, "structure_is_by_analogy": true}, {"formula": "CaAu2Zn4", "space_group": "P4_2/mnm", "share_of_atoms": 0.292, "formation_energy_eV_per_atom": -0.439, "structure_is_from": "Alexandria"}, {"formula": "Ca3Au4Al4", "space_group": "Immm", "share_of_atoms": 0.115, "formation_energy_eV_per_atom": -0.736, "structure_is_from": "Alexandria"}, {"formula": "CaAu2Al2", "space_group": "P4/nmm", "share_of_atoms": 0.052, "formation_energy_eV_per_atom": -0.689, "structure_is_by_analogy": true}], "energy_above_that_mixture_meV_per_atom": 68}, "structure": {"cell": {"a": 4.365, "c": 7.064}, "sites": [["Ca", "1a", 0, 0, 0], ["Au", "2d", "1/3", "2/3", 0.2937], ["Zn", "1b", 0, 0, 0.5], ["Al", "2d", "1/3", "2/3", 0.6816]], "relaxed_in": "r²SCAN", "before_relaxation": {"source": "a calculated one from the Alexandria database", "space_group": "P-3m1", "cell": {"a": 4.417, "c": 7.037}, "sites": [["Ca", "1a", 0, 0, 0], ["Au", "2d", "1/3", "2/3", 0.2911], ["Zn", "1b", 0, 0, 0.5], ["Al", "2d", "1/3", "2/3", 0.6906]]}}, "notes_on_the_results": {"notes": ["No lower state came from starting with parallel spins."]}, "run_times": {"relaxation_and_ground_state": ["The learned potential PET-MAD, first guess at the structure, which DFT may not use (6 atoms): 17 s on 4 vCPUs (AMD EPYC).", "Our DFT code, r²SCAN single point, 5 runs (6 atoms): from 8 s (320 k-points, light settings) to 14 s (847 k-points) on 4 vCPUs (Intel Xeon), summing to 56 s.", "Our DFT code, r²SCAN relaxation (6 atoms, 450 k-points, 5 steps): 25 s on 4 vCPUs (Intel Xeon).", "Our DFT code, r²SCAN single point with band energies (6 atoms, 450 k-points, bands at 254 k-points): 22 s on 4 vCPUs (Intel Xeon).", "Our DFT code, r²SCAN single point with density of states (6 atoms, 196 k-points, 1,568-point k-mesh for the density of states): 11 s on 4 vCPUs (Intel Xeon).", "Our DFT code, r²SCAN+SOC single point with density of states (6 atoms, 196 k-points, 1,568-point k-mesh for the density of states): 20 s on 16 vCPUs (Intel Xeon).", "Together these used 14 vCPU-minutes."]}}